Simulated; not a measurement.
{"formula": "Mg14ZnNiO16", "space_group": "Pmmm", "property": "Bader charges", "method": {"name": "r²SCAN+U (U = 2.4 eV on Ni), with Bader's analysis of the density", "program": "our DFT code", "known_error": "In our tests on over 100 crystals, our DFT code's and VASP's mean charges of an element differed by 0.01 e in the median, and by about 0.3 e at most, in perchlorates, where our DFT code's match a calculation with all the electrons."}, "notes": ["Sites are numbered by element in the order of the structure's list, and are given only where an element's atoms differ by 0.05 e or more.", "A Bader charge is not an oxidation state: in a salt it's usually smaller, and in an alloy it also counts how the atoms share the space.", "Our own script averages the atoms' charges, and gives any maximum of the density on a bond between two like atoms of a non-metal or metalloid to those atoms.", "The remaining notes are on the crystal's structure and ground state.", "In our tests on oxides of divalent Mn or Ni, the gap in r²SCAN with a U was mostly too narrow, by up to 1.8 eV.", "r²SCAN+U can choose the wrong magnetic order, or give one to a crystal that really has none."], "values": {"mean_charges_e": {"Mg": 1.74, "Zn": 1.3, "Ni": 1.24, "O": -1.69}, "charges_of_unlike_sites_e": {"O1": -1.74, "O2": -1.74, "O3": -1.6, "O4": -1.59, "O5": -1.67, "O6": -1.66, "O7": -1.74, "O8": -1.59, "O9": -1.74}, "mean_basin_volumes_Å3": {"Mg": 4.5, "Zn": 8.4, "Ni": 8.7, "O": 13.7}}, "structure": {"cell": {"a": 4.207, "b": 8.412, "c": 8.417}, "sites": [["Mg", "1a", 0, 0, 0], ["Mg", "1c", 0, 0, 0.5], ["Mg", "2o", 0.5, 0.2503, 0], ["Mg", "2p", 0.5, 0.2512, 0.5], ["Mg", "2s", 0.5, 0, 0.2501], ["Mg", "2t", 0.5, 0.5, 0.2511], ["Mg", "4u", 0, 0.2508, 0.2505], ["Zn", "1e", 0, 0.5, 0], ["Ni", "1g", 0, 0.5, 0.5], ["O", "1b", 0.5, 0, 0], ["O", "1d", 0.5, 0, 0.5], ["O", "1f", 0.5, 0.5, 0], ["O", "1h", 0.5, 0.5, 0.5], ["O", "2m", 0, 0.2473, 0], ["O", "2n", 0, 0.2487, 0.5], ["O", "2q", 0, 0, 0.2503], ["O", "2r", 0, 0.5, 0.2519], ["O", "4v", 0.5, 0.2508, 0.25]], "relaxed_in": "r²SCAN+U (U = 2.4 eV on Ni)", "starting_structure": "a calculated one from the Materials Project"}, "ground_state": {"method": "r²SCAN+U", "program": "our DFT code", "energy_above_hull_meV_per_atom": 6, "magnetic_order": "antiferromagnetic"}, "run_times": {"this_property": ["Our DFT code, r²SCAN+U single point with Bader charges (64 atoms, 90 k-points, spin-polarised): 88 s on 16 vCPUs (AMD EPYC)."]}}